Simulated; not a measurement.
{"formula": "ErPt3", "space_group": "Pm-3m", "property": "relaxed structure and ground state", "method": {"name": "PBE", "program": "VASP 6.6.1", "in_general": "The crystal is relaxed with density functional theory in VASP, a plane-wave PAW code, using PBE, a GGA functional, with spin. DFT starts from a learned potential's guess (PET-MAD or PET-OMat) where that lies near the starting structure, and from the starting structure too where the guess goes far. A few collinear magnetic orders are tried wherever a moment survives, and the relaxation keeps the starting symmetry unless such an order lowers it. All this is at 0 K, for perfectly ordered crystals, without zero-point energy, spin–orbit coupling, a Hubbard U or long-range dispersion forces. VASP gives the energies, forces and stresses, and our own optimiser moves the atoms and the cell, with the stress corrected for the finite cutoff.", "caveats": ["Holding 4f in the core can leave false steps in formation energy against La and Lu, which keep it in the valence. We haven't measured them in PBE. A frozen 4f shell overstates the lanthanides' contraction. In our r²SCAN tests against measured cells, insulators' volumes were typically 2% too large with Pr or Nd and 1 to 2% too small with Dy to Tm, against 0.5% too large with Y, La or Lu.", "Our PAW files hold the 4f electrons of Er in the core, as those of a trivalent ion, so its 4f moments and levels are left out unless a method treats that shell by name."]}, "notes": ["Er is calculated as trivalent, with its 4f electrons held in the core, so their moment and levels are left out.", "Holding 4f in the core can leave false steps in formation energy against La and Lu, which keep it in the valence. We haven't measured them in PBE. A frozen 4f shell overstates the lanthanides' contraction. In our r²SCAN tests against measured cells, insulators' volumes were typically 2% too large with Pr or Nd and 1 to 2% too small with Dy to Tm, against 0.5% too large with Y, La or Lu."], "structure": {"cell": {"a": 4.099}, "sites": [["Er", "1a", 0, 0, 0], ["Pt", "3c", 0, 0.5, 0.5]], "relaxed_in": "PBE", "starting_structure": "a measured one from the Crystallography Open Database", "before_relaxation": {"space_group": "Pm-3m", "cell": {"a": 4.052}, "sites": [["Er", "1a", 0, 0, 0], ["Pt", "3c", 0, 0.5, 0.5]]}}, "values": {"volume_Å3_per_atom": 17.21, "density_g_per_cm3": 18.15, "formation_energy_eV_per_atom": -1.049, "band_gap_eV": 0.0, "magnetic_order_without_4f_moments": "none"}, "measured": ["Measured at an unlisted temperature: a = 4.052 Å (Erdmann and Keller, Journal of Solid State Chemistry 7, 40, 1973; COD 1524324). The relaxed volume is 3.5% larger."], "notes_on_the_results": {"notes": ["Relaxed ErPt₃: space group Pm-3m, 4 atoms in the primitive cell, 17.21 Å³ per atom, 18.15 g/cm³", "Neighbours: Er has 12 Pt at 2.90 Å [cuboctahedron]. Pt has 4 Er at 2.90 Å and 8 Pt at 2.90 Å [cuboctahedron].", "Formation energy: −1.049 eV per atom, from hcp Er (space group P6_3/mmc) and fcc Pt (space group Fm-3m).", "Magnetism: no moments. No lower state came from starting with parallel spins. Er's 4f moment is left out, since its 4f electrons are held in the core.", "Band gap (PBE): none, so it is a metal. The density of states at the Fermi level, averaged over about 0.1 eV, is 0.79 per eV per atom."]}, "run_times": {"this_calculation": ["The learned potential PET-OMat, first guess at the structure, which DFT may not use (4 atoms): 12 s on 4 vCPUs (Intel Xeon).", "VASP, PBE single point, 3 runs (4 atoms, light settings): from 11 s (500 k-points) to 27 s (5×5×5 k-mesh, spin-polarised) on 16 vCPUs, summing to 53 s.", "The learned potential PET-OMat, finite-difference Hessian to precondition DFT's relaxation, 2 runs (4 atoms): 7 to 9 s each on 4 vCPUs (Intel Xeon).", "VASP, PBE relaxation, 2 runs (4 atoms, 2 steps): 19 s (250 k-points) and 24 s (1,458 k-points) on 16 vCPUs.", "VASP, PBE single point with band energies (4 atoms, 686 k-points, bands at 78 k-points): 19 s on 16 vCPUs (Intel Xeon).", "Together these used 33 vCPU-minutes."]}}